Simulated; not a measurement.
{"formula": "CaO2", "space_group": "C2/c", "property": "Seebeck coefficient against doping and temperature", "of": {"carriers": "electrons"}, "method": {"name": "Boltzmann equation at a constant relaxation time, on r²SCAN's bands with spin–orbit coupling", "program": "The DFT code and BoltzTraP2 26.3.1", "known_error": "In our only tests with gaps over 1 eV in r²SCAN, on three oxides and TiCoSb, whose gaps reach 2.2 eV, it fell short of all 14 measured coefficients, typically by a third."}, "notes": ["BoltzTraP2 interpolated the bands from 448 k-points that symmetry leaves distinct, and misses further points near the edges by about 1 meV.", "Each mass is that of one parabolic band with as many electrons and the same conductivity or Seebeck coefficient.", "The values without an axis are for grains of all orientations side by side. In so low a symmetry the axes are the conductivity's principal ones, which are found anew at each doping and temperature.", "While one sign of carrier conducts, the coefficient depends on how the relaxation time changes with energy, and not on its length. The second set of values has scattering in proportion to the density of states, which in doped crystals missed measurements by more, nearly always falling short, and sometimes had the wrong sign.", "Doping only moves the Fermi level in the static crystal's bands, which is crude at 10²¹ per cm³. Phonon drag and polarons are left out, and whether the crystal can be so doped or so heated isn't calculated.", "The remaining notes are on the crystal's structure and ground state.", "The gap in r²SCAN is typically 20 to 30% too narrow, by our tests."], "caution": "Some of these results are doubtful; see the notes after them.", "structure": {"cell": {"a": 6.768, "b": 3.636, "c": 6.995, "beta": 118.15}, "sites": [["Ca", "4e", 0, 0.1422, 0.25], ["O", "8f", 0.2434, 0.1434, 0.0879]], "relaxed_in": "r²SCAN", "starting_structure": "a calculated one from the Open Quantum Materials Database"}, "values": {"net_doping_per_cm3": [1e+18, 1e+19, 1e+20, 1e+21], "seebeck_coefficient_microvolt_per_K": {"300 K": [-660, -462, -268, -97], "600 K": [-741, -543, -346, -156], "900 K": [-782, -584, -386, -192]}, "seebeck_coefficient_with_scattering_by_density_of_states_microvolt_per_K": {"300 K": [-607, -410, -222, -82], "600 K": [-707, -509, -313, -133], "900 K": [-752, -553, -356, -164]}, "seebeck_coefficient_by_axis_microvolt_per_K": {"best conducting": {"300 K": [-665, -467, -272, -96], "600 K": [-741, -543, -345, -154], "900 K": [-780, -581, -383, -188]}, "second": {"300 K": [-637, -440, -247, -94], "600 K": [-733, -535, -338, -157], "900 K": [-783, -585, -388, -197]}, "third": {"300 K": [-669, -471, -278, -112], "600 K": [-763, -564, -367, -179], "900 K": [-810, -611, -413, -219]}}, "conductivity_over_relaxation_time_1e18_per_ohm_m_s": {"300 K": [0.018, 0.18, 1.8, 16], "600 K": [0.016, 0.16, 1.6, 16], "900 K": [0.015, 0.15, 1.5, 15]}, "conductivity_over_relaxation_time_by_axis_1e18_per_ohm_m_s": {"best conducting": {"300 K": [0.041, 0.41, 4.0, 38], "600 K": [0.038, 0.38, 3.8, 36], "900 K": [0.036, 0.36, 3.5, 34]}, "second": {"300 K": [0.0096, 0.095, 0.91, 7.1], "600 K": [0.0078, 0.077, 0.76, 7.1], "900 K": [0.0072, 0.072, 0.71, 6.9]}, "third": {"300 K": [0.0032, 0.032, 0.32, 3.3], "600 K": [0.0034, 0.034, 0.34, 3.5], "900 K": [0.0036, 0.036, 0.36, 3.7]}}, "fermi_level_above_the_conduction_band_bottom_eV": {"300 K": [-0.13, -0.07, -0.01, 0.09], "600 K": [-0.32, -0.2, -0.08, 0.07], "900 K": [-0.53, -0.35, -0.17, 0.04]}, "conductivity_mass_in_electron_masses": {"300 K": [1.6, 1.6, 1.6, 1.7], "600 K": [1.7, 1.7, 1.7, 1.8], "900 K": [1.8, 1.8, 1.8, 1.9]}, "seebeck_mass_in_electron_masses": {"300 K": [3.6, 3.6, 3.6, 3.5], "600 K": [3.4, 3.4, 3.4, 3.2], "900 K": [3.1, 3.1, 3.1, 3.0]}, "highest_power_factor_over_relaxation_time_1e10_W_per_m_K2_s": {"300 K": 17, "600 K": 38, "900 K": 55}, "doping_at_that_power_factor_per_cm3": {"300 K": 4e+20, "600 K": 1e+21, "900 K": 1e+21}, "seebeck_coefficient_at_that_power_factor_microvolt_per_K": {"300 K": -152, "600 K": -159, "900 K": -192}, "gap_of_these_bands_eV": 3.61}, "ground_state": {"method": "r²SCAN", "program": "dft", "energy_above_hull_meV_per_atom": 0, "magnetic_order": "none"}, "notes_on_the_results": {"notes": ["The bands have a gap of 3.61 eV, against a gap of 3.61 eV without spin–orbit coupling.", "Within 0.3 eV of their bottom, the conduction bands have minima at a point near k = (0.01, 0.14, 0) (2 valleys). Here k is in the reciprocal axes of the conventional cell. Valleys with a barrier of under 15 meV between them count as one.", "The highest power factor is sought among the dopings of 10¹⁷ to 10²¹ per cm³ that give the coefficient the carriers' own sign, and leave the Fermi level within 0.5 eV of the gap. At 900 K it is still rising at one of those limits."]}, "run_times": {"this_property": ["r²SCAN+SOC single point with band energies, 3 runs (6 atoms, 128 k-points): from 14 s (bands at 138 k-points) to 17 s (bands at 64 k-points) on 16 vCPUs (Intel Xeon), summing to 45 s.", "BoltzTraP2, band interpolation and Boltzmann transport (6 atoms, 6 bands, 448 irreducible k-points): 12 s on 4 vCPUs (AMD EPYC).", "BoltzTraP2, band interpolation and search for valleys (6 atoms, 6 bands, 448 irreducible k-points): 8 s on 4 vCPUs (AMD EPYC).", "Together these used 13 vCPU-minutes."]}}